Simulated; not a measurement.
{"formula": "LaVO3", "space_group": "P2_1/c", "property": "pair of antisites", "of": {"defect": "La and V on each other's sites", "charge": 0}, "method": {"name": "r²SCAN+U (U = 1 eV on V) supercell, relaxed in a fixed cell", "program": "dft", "known_error": "It wasn't checked against measurement; in seven tests a larger cell changed it by up to 0.34 eV, and may change it by more where the two atoms aren't neighbours or leave their sites."}, "notes": ["Only the neutral defect was calculated, though in a crystal with a gap a charged one may cost less.", "An element's sites are numbered in the order in which the structure lists them.", "The remaining notes are on the crystal's structure and ground state.", "In our tests on oxides, the gap in r²SCAN with a U missed measured ones by 0.5 eV on average, and was about as often too wide as too narrow.", "r²SCAN+U can choose the wrong magnetic order, or give one to a crystal that really has none.", "With a U, an order of the d orbitals can distort a crystal far more than it really does."], "caution": "The crystal's structure or ground state is in some doubt; see the notes after the results.", "structure": {"cell": {"a": 5.558, "b": 5.501, "c": 9.679, "beta": 124.84}, "sites": [["La", "4e", 0.2464, 0.0289, 0.7505], ["V", "2a", 0, 0, 0], ["V", "2d", 0.5, 0, 0.5], ["O", "4e", 0.1757, 0.2186, 0.4593], ["O", "4e", 0.2363, 0.7179, 0.4581], ["O", "4e", 0.3293, 0.0133, 0.2534]], "relaxed_in": "r²SCAN+U (U = 1 eV on V)", "starting_structure": "a measured one from the Crystallography Open Database"}, "values": {"energy_to_exchange_two_nearby_atoms_eV": null}, "ground_state": {"method": "r²SCAN+U", "program": "dft", "energy_above_hull_meV_per_atom": 0, "magnetic_order": "antiferromagnetic"}, "notes_on_the_results": {"notes": ["Its energy isn't settled. Of the 19 atoms over 5.0 Å away, it moves 2 by more than the 0.5 Å that is allowed. The largest such move is O's 0.69 Å, so the supercell may be too small for it, or the crystal unstable. It changes how the orbitals are filled over 5.0 Å away, so the supercell has left the crystal's state. In a supercell of 80 atoms that repeats every 11.0 Å, the calculation gave 5.11 eV for the exchange of La–V1 (3.44 Å). Relaxed again without the swap, the supercell stays 0.06 eV above the undistorted crystal, so the swap is set against the undistorted one, with only 0.05 eV taken off for that. A lone swap's energy in this crystal may be very different, so nothing here counts as a value. A learned potential (PET-OMat) gave DFT its first guess.", "The remaining notes are on the crystal's structure and ground state.", "The crystal's structure is within 0.1 Å of space group Pnma.", "The crystal's relaxation began in space group Pnma with 20 atoms in the primitive cell, and didn't keep that symmetry.", "The lowest calculated mixture of competing phases rests on the fitted energy of V, with which that metal's compounds are usually off by 0.1 eV for each of its atoms, and seldom by over 0.3. Alloys and other metal-rich compounds of V are left out in r²SCAN+U, and one of them might lower the mixture."]}, "run_times": {"this_property": ["The learned potential PET-OMat, relaxations of a supercell with an antisite pair (80 atoms, 8 defect positions): 1.9 min on 16 vCPUs (AMD EPYC).", "r²SCAN+U relaxation in a fixed cell, 12 runs (80 atoms, 6 k-points, spin-polarised): from 3.3 min (10 steps) to 7.9 min (14 steps) on 16 vCPUs (AMD EPYC), summing to 66 min.", "r²SCAN+U single point, 21 runs (spin-polarised): from 13 s (20 atoms, 64 k-points) to 3.7 min (80 atoms, 16 k-points) on 16 vCPUs, summing to 38 min.", "r²SCAN+U single point (20 atoms, 24 k-points, spin-polarised): 22 s on 4 vCPUs (AMD EPYC).", "Together these used 28 vCPU-hours.", "Its runs, timed or not, include those on the perfect crystal."]}}